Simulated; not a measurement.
{"formula": "Mg2SnS4", "space_group": "Pnma", "property": "point defect", "of": {"defect": "Mg on Sn's site"}, "method": {"name": "HSE06 supercell at one k-point, with the atoms held where r²SCAN left them after a search in PBEsol, and corrected for its size", "program": "VASP 6.6.1, with our DFT code for the band gap and the permittivities, and pydefect 0.10.1 for the correction", "known_error": "This sort of defect wasn't checked systematically, but donors' levels deeper than 0.1 eV were 0.3 eV from measured ones on average, and anion vacancies' 0.5 eV; it binds localised holes less deeply than our study in r²SCAN, by up to 2 eV in the widest gaps."}, "notes": ["Charges from +4 to −2 were calculated, in a supercell of 56 atoms whose images lie 9.8 Å apart. There, at one mean-value k-point, away from Γ, VASP relaxed 28 defect structures with PBEsol, and then, with r²SCAN, the best at each charge that the defect held. A relaxation stops, often at its first step in the second functional, once it is predicted to gain under 4 meV more in the first or 8 meV in the second, and that gain is counted. One that runs out of steps may have up to 50 meV left. The size correction (after Kumagai and Oba) uses a static permittivity of 9.5 to 10.8 by axis.", "VASP then ran HSE06 on seven of the defect's structures and on the perfect cell, with the atoms held. Those are the states that were stable in r²SCAN or might become so, and the hybrid hasn't tested any other charge. The valence-band top is the perfect cell's highest level, moved by r²SCAN's step from its k-point to the true top, and the gap of 3.2 eV is HSE06's by our DFT code. These values leave out spin–orbit coupling, which hardly changes the ground state's gap.", "The remaining notes are on the crystal's structure and ground state.", "The gap in r²SCAN is typically 20 to 30% too narrow, by our tests."], "caution": "Some of these results are doubtful; see the notes after them.", "values": {"host_band_gap_eV": 3.24, "stable_charges": [2, 0, -2], "transition_levels": [{"charges": "+2/0", "above_valence_band_eV": 1.13, "below_conduction_band_eV": 2.11}, {"charges": "0/-2", "above_valence_band_eV": 1.28, "below_conduction_band_eV": 1.97}]}, "structure": {"cell": {"a": 13.011, "b": 7.541, "c": 6.242}, "sites": [["Mg", "4a", 0, 0, 0], ["Mg", "4c", 0.2306, 0.25, 0.4987], ["Sn", "4c", 0.41, 0.25, 0.9247], ["S", "4c", 0.0752, 0.25, 0.7511], ["S", "4c", 0.4078, 0.25, 0.3036], ["S", "8d", 0.1683, 0.5041, 0.2428]], "relaxed_in": "r²SCAN", "starting_structure": "a calculated one from the Materials Project"}, "ground_state": {"method": "r²SCAN", "program": "our DFT code", "energy_above_hull_meV_per_atom": 10, "magnetic_order": "none"}, "notes_on_the_results": {"notes": ["As the Fermi level rises through the gap, the defect's charge goes from +2 to 0, then −2. (+2/0) lies 1.13 eV above the valence-band top and 2.11 eV below the conduction-band bottom. It takes more than one electron at once (negative U), and there the charge +1 lies 0.40 eV higher. (0/−2) lies 1.28 eV above the valence-band top and 1.97 eV below the conduction-band bottom. It takes more than one electron at once (negative U), and there the charge −1 lies 0.25 eV higher.", "Counting from the valence-band top, the study from r²SCAN's energies, in the same gap, has (+3/+2) at 0.05 eV; (+2/−1) at 1.07 eV; (−1/−2) at 1.37 eV. That study's energy at a charge of −1 isn't plain r²SCAN's, whose self-interaction tends to spread a carrier. The trapped hole's energy is taken from its orbital, as calculated in the same structure without that carrier.", "At a charge of −2, it has 4 S at 2.36 to 2.43 Å, where Sn had 4 S at 2.37 to 2.41 Å. At a charge of 0, it has 4 S at 2.31 to 2.54 Å, where Sn had 4 S at 2.37 to 2.41 Å, and lies 0.9 Å off the site, and one S atom has moved 1.6 Å off its site, and two S have formed a bond of 2.13 Å. At a charge of +2, it has 5 S at 2.33 to 2.80 Å, where Sn had 4 S at 2.37 to 2.41 Å (of which 1 S is now 3.61 Å away), and lies 2.0 Å off the site, and one S atom has moved 2.0 Å towards the defect's site, and two S have formed a bond of 2.08 Å.", "With self-interaction taken out, the study in r²SCAN traps a hole 1.37 eV from the valence-band top, at a charge of −1. Methods can differ by half an eV or more on such a carrier, even on one structure.", "At a charge of +2 it has moved so far that it is really an interstitial beside a vacancy. This Mg has no valence electron left to give once the defect's charge is −2, so at 0 and +2 the further holes are on the host's atoms. Only the nearest neighbours are listed, so longer bonds may be left out.", "HSE06 often makes so wide a gap too narrow, by a few tenths of an eV or, in the widest, by over 2 eV, so levels may lie further from one edge or both than is given, and one just inside the true gap may be missed."]}, "run_times": {"this_property": ["Our DFT code, r²SCAN single point (28 atoms, 18 k-points): 11 s on 4 vCPUs (AMD EPYC).", "Our DFT code, HSE06 single point (28 atoms, 18 k-points): 98 s on 32 vCPUs (Intel Xeon).", "Our DFT code, r²SCAN single point with band energies (28 atoms, 32 k-points, bands at 4 k-points): 16 s on 4 vCPUs (AMD EPYC).", "Our DFT code, r²SCAN DFPT Γ-point phonons, permittivity and Born charges with their ground state (28 atoms, 24 k-points, further k-points of its own for the field's response): 2.8 min on 16 vCPUs (AMD EPYC).", "pydefect, finite-size charge corrections, 42 runs: 2 to 6 s each on 4 vCPUs, summing to 2.0 min.", "Its runs, timed or not, include those on the perfect crystal, and the semilocal search for the defect's structures."]}}